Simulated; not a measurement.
{"formula": "Mg2TaPd8", "space_group": "C2/m", "property": "relaxed structure and formation energy", "method": {"name": "r²SCAN", "program": "dft", "known_error": "On alloys and other crystals with few anions or none in our tests, it missed measured formation enthalpies by 0.05 eV per atom and volumes by 1.5% on average. Its competing phases and elements may have used any of our builds. Put on one zero, their energies agreed within 0.13 meV per atom in nine of ten, but about one magnetic run in fifty ended in another state."}, "notes": ["A learned potential took the relaxation's first steps, and DFT finished it. No distortion of lower symmetry was looked for, except any that an order of spins or orbitals brings, so the crystal may be unstable against one.", "The values with spin–orbit coupling rest on a further run, with no atom moved. All the others leave it out.", "The hull is built from a list of measured and predicted phases of these elements, in the same method. Most of those were relaxed by a learned potential and then loosely by DFT, which in a few left the potential's cell as it was.", "In our tests the cohesive energies of 22 transition metals missed by 0.4 eV per atom on average, and a compound carries its elements' errors in proportion.", "The states at the Fermi level are averaged over about 0.1 eV.", "A label such as Pd1 counts that element's sites, in the structure's order.", "The formation energy is relative to hcp Mg, bcc Ta and fcc Pd (ferromagnetic in r²SCAN, unlike the real metal; the moments lower that metal by about 10 meV per Pd atom).", "Our list of phases has no other structure of this formula, so none was compared."], "structure": {"cell": {"a": 14.105, "b": 3.997, "c": 6.246, "beta": 106.58}, "sites": [["Mg", "4i", 0.279, 0, 0.3493], ["Ta", "2a", 0, 0, 0], ["Pd", "4i", 0.0932, 0, 0.4487], ["Pd", "4i", 0.1786, 0, 0.9163], ["Pd", "4i", 0.3633, 0, 0.8211], ["Pd", "4i", 0.4588, 0, 0.2716]], "relaxed_in": "r²SCAN", "before_relaxation": {"source": "a calculated one from the Alexandria database", "space_group": "C2/m", "cell": {"a": 14.234, "b": 4.035, "c": 6.302, "beta": 106.71}, "sites": [["Mg", "4i", 0.2791, 0, 0.3494], ["Ta", "2a", 0, 0, 0], ["Pd", "4i", 0.0934, 0, 0.4491], ["Pd", "4i", 0.1787, 0, 0.9161], ["Pd", "4i", 0.3632, 0, 0.8205], ["Pd", "4i", 0.4588, 0, 0.2714]]}}, "values": {"formation_energy_eV_per_atom": -0.487, "energy_above_hull_meV_per_atom": 79, "cohesive_energy_eV_per_atom": 4.5, "band_gap_eV": 0.0, "states_at_fermi_level_per_eV_per_atom": 0.51, "unenhanced_sommerfeld_coefficient_mJ_per_K2_per_mol_of_atoms": 1.2, "density_g_per_cm3": 10.64, "volume_Å3_per_atom": 15.34, "magnetic_order": "none", "formation_energy_with_spin_orbit_eV_per_atom": -0.485, "band_gap_with_spin_orbit_eV": 0.0, "states_at_fermi_level_with_spin_orbit_per_eV_per_atom": 0.51, "dimensions_of_bonding": 3, "is_polar": false, "nearest_neighbours_Å": {"Mg–Pd": 2.67, "Ta–Pd": 2.71, "Pd–Pd": 2.73}, "neighbours": {"Mg": "10 Pd at 2.67 to 2.86 Å and 2 Mg at 3.01 Å [cuboctahedron]", "Ta": "12 Pd at 2.71 to 2.79 Å [cuboctahedron]", "Pd1": "1 Ta at 2.74 Å, 3 Mg (2 at 2.75 and 1 at 2.86 Å) and 8 Pd at 2.76 to 2.88 Å [cuboctahedron]", "Pd2": "3 Mg (1 at 2.67 and 2 at 2.77 Å), 1 Ta at 2.71 Å and 8 Pd at 2.75 to 2.83 Å [cuboctahedron]", "Pd3": "7 Pd at 2.73 to 2.83 Å, 2 Ta at 2.78 Å and 3 Mg (2 at 2.82 and 1 at 2.85 Å) [cuboctahedron]", "Pd4": "1 Mg at 2.71 Å, 9 Pd at 2.73 to 2.88 Å and 2 Ta at 2.79 Å [cuboctahedron]"}, "shortest_distances_of_other_pairs_Å": {"Mg–Ta": 3.92, "Ta–Ta": 4.0}, "lowest_mixture_of_other_formulas": [{"formula": "MgTaPd6", "space_group": "P4/mmm", "share_of_atoms": 0.727, "formation_energy_eV_per_atom": -0.558, "structure_is_by_analogy": true}, {"formula": "MgPd2", "space_group": "Pnma", "share_of_atoms": 0.273, "formation_energy_eV_per_atom": -0.587, "structure_is_from": "the Materials Project"}], "energy_above_that_mixture_meV_per_atom": 79}, "notes_on_the_results": {"notes": ["No lower state came from starting with parallel spins."]}, "run_times": {"relaxation_and_ground_state": ["The learned potential PET-MAD, first guess at the structure, which DFT may not use (11 atoms): 16 s on 4 vCPUs (Intel Xeon).", "r²SCAN single point, 2 runs (11 atoms): 15 s (200 k-points, light settings) and 19 s (72 k-points, spin-polarised) on 4 vCPUs (Intel Xeon).", "r²SCAN single point, 3 runs (11 atoms): from 6 s (200 k-points, spin-polarised, light settings) to 9 s (600 k-points) on 16 vCPUs (AMD EPYC), summing to 21 s.", "r²SCAN relaxation (11 atoms, 243 k-points, 5 steps): 10 s on 16 vCPUs (AMD EPYC).", "r²SCAN single point with band energies (11 atoms, 315 k-points, bands at 404 k-points): 35 s on 16 vCPUs (Intel Xeon).", "r²SCAN single point with density of states (11 atoms, 135 k-points, 1,080-point k-mesh for the density of states): 6 s on 16 vCPUs (AMD EPYC).", "r²SCAN+SOC single point with density of states (11 atoms, 135 k-points, 1,080-point k-mesh for the density of states): 31 s on 16 vCPUs (AMD EPYC).", "Together these used 31 vCPU-minutes."]}}